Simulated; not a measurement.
{"formula": "Mg2AuIn2", "space_group": "I4/mmm", "property": "orbital make-up of the electronic states", "method": {"name": "r²SCAN, with Löwdin's projections of the states", "program": "our DFT code", "known_error": "In our tests on 61 crystals, our DFT code and VASP agreed within 0.05 eV on a centre and 1 point on a share nine times in ten, but another choice of orbitals often changes a share by 10 to 60% of itself, and typically moves a centre by 0.1 eV, or by 0.3 for an early metal's d and 0.7 for a metal's p."}, "notes": ["Our DFT code projects the states on free atoms' orbitals, made orthogonal by Löwdin's method, and our own script averages over energy, so counts and shares are approximate.", "A shell's centre is the mean energy of the middle 80% of its filled states, over all its element's atoms, and its marks are the means around their 10% and 90% points. Its count includes its share of the bonds, so a formally empty shell has one too.", "Energies are from the Fermi level, and states are counted down to −12 eV, or −17 for In 5s and In 5p. A shell may have gaps between its marks, so its centre is a mean and needn't be a level. Weight in a distant band can pull a mark far out, and the centre too.", "Densities of states are of both spins, and are converged to about 5%, except beside narrow peaks and in dips. Those at the Fermi level are averaged over about 0.1 eV, so beside a steep edge they take in its tail.", "These states are calculated without spin–orbit coupling, which would split Au 5d and In 5p."], "caution": "Some of these results are doubtful; see the notes after them.", "structure": {"cell": {"a": 3.182, "c": 21.308}, "sites": [["Mg", "4e", 0, 0, 0.4212], ["Au", "2a", 0, 0, 0], ["In", "4e", 0, 0, 0.1892]], "relaxed_in": "r²SCAN", "starting_structure": "a calculated one from the Alexandria database"}, "values": {"filled_shells": {"Au 5d": {"electrons_per_atom": 9.8, "centre_eV": -5.22, "lower_mark_eV": -6.2, "upper_mark_eV": -4.1}, "In 5s": {"electrons_per_atom": 1.4, "centre_eV": -4.91, "lower_mark_eV": -8.4, "upper_mark_eV": -1.1}, "In 5p": {"electrons_per_atom": 2.2, "centre_eV": -3.23, "lower_mark_eV": -7.3, "upper_mark_eV": -0.6}}, "states_at_the_fermi_level_per_eV_per_atom": 0.35, "mean_states_per_eV_per_atom_in_ranges_from_the_fermi_level": {"−1.5 to 0 eV": 0.36, "−0.3 to 0 eV": 0.36, "0 to 0.3 eV": 0.34, "0 to 1.5 eV": 0.36}, "shares_at_the_fermi_level_percent": {"In 5p": 41, "In 5s": 12, "Au 5d": 3, "the rest": 44}, "states_at_the_fermi_level_per_eV_per_atom_of_its_element": {"Au 5d": 0.048, "In 5s": 0.11, "In 5p": 0.36}}, "ground_state": {"method": "r²SCAN", "program": "our DFT code", "energy_above_hull_meV_per_atom": 46, "magnetic_order": "none"}, "notes_on_the_results": {"notes": ["Within 1.5 eV of the Fermi level the density of states, per eV and atom and averaged over about 0.1 eV, is highest (0.40) at −0.45 eV. Within 1.5 eV of the Fermi level it is lowest (0.32) at +1.30 eV.", "The rest of the states lies in shells that aren't named, such as most elements' outer s, or in no orbital, as between the atoms. At the Fermi level it is so large that the named shells are a poor description. Most metals' empty p shells aren't projected on, so their neighbours' counts and shares take in part of that weight."]}, "run_times": {"this_property": ["Our DFT code, r²SCAN single point with density of states (5 atoms, 11×11×11 k-mesh, 21×21×21 k-mesh for the density of states): 28 s on 16 vCPUs (Intel Xeon)."]}}